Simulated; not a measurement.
{"formula": "Mn6FeRu", "space_group": "Cmmm", "property": "Bader charges", "method": {"name": "r²SCAN, with Bader's analysis of the density", "program": "our DFT code", "known_error": "In our tests on over 100 crystals, our DFT code's and VASP's mean charges of an element differed by 0.01 e in the median, and by about 0.3 e at most, in perchlorates, where our DFT code's match a calculation with all the electrons."}, "notes": ["Sites are numbered by element in the order of the structure's list, and are given only where an element's atoms differ by 0.05 e or more.", "A Bader charge is not an oxidation state: in a salt it's usually smaller, and in an alloy it also counts how the atoms share the space.", "Our own script averages the atoms' charges, and gives any maximum of the density on a bond between two like atoms of a non-metal or metalloid to those atoms.", "Electrons between the atoms, as in an electride, count as an atom's unless the density has a maximum there.", "The remaining notes are on the crystal's structure and ground state.", "r²SCAN puts the magnetic metals Cr, Fe and Co too low in energy beside many of their compounds, so one that has been made can seem unstable, most of all where that element is among its competing phases.", "A non-collinear magnetic order, of which none was calculated, may be lower.", "r²SCAN can give a metal moments that are too large, or that the real one lacks, and can choose the wrong order.", "r²SCAN's large moments on Mn made several metals' volumes over 5% too large in our tests."], "values": {"mean_charges_e": {"Mn": 0.23, "Fe": -0.31, "Ru": -1.09}, "charges_of_unlike_sites_e": {"Mn1": 0.27, "Mn2": 0.27, "Mn3": 0.16}, "mean_basin_volumes_Å3": {"Mn": 12.7, "Fe": 14.2, "Ru": 18.6}}, "structure": {"cell": {"a": 7.094, "b": 7.851, "c": 3.92}, "sites": [["Mn", "4e", 0.25, 0.25, 0], ["Mn", "4h", 0.2479, 0, 0.5], ["Mn", "4j", 0, 0.2529, 0.5], ["Fe", "2a", 0, 0, 0], ["Ru", "2b", 0.5, 0, 0]], "relaxed_in": "r²SCAN", "starting_structure": "a calculated one from the Alexandria database"}, "ground_state": {"method": "r²SCAN", "program": "our DFT code", "energy_above_hull_meV_per_atom": 15, "magnetic_order": "ferrimagnetic"}, "run_times": {"this_property": ["Our DFT code, r²SCAN single point with Bader charges (8 atoms, 784 k-points, spin-polarised): 34 s on 16 vCPUs (AMD EPYC)."]}}